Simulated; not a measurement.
{"formula": "Mg3Ir2Cu", "space_group": "Cmmm", "property": "electric field gradients and quadrupole couplings", "method": {"name": "r²SCAN", "program": "dft", "known_error": "These runs use's own PAW data, which differ from the ground state's."}, "notes": ["The gradients are for atoms at rest. Vzz is the tensor's principal value of largest size. A coupling is the size of eQVzz/h, for the isotope's tabulated quadrupole moment Q (Stone, IAEA, INDC(NDS)-0833, 2021). A site's number counts its element's sites in the structure's order.", "Spin–orbit coupling is left out, which can move the gradients at and beside Ir. In our tests it moved some heavy elements' by next to nothing, and Bi's in Bi₂Se₃ by over half."], "caution": "Some of these results are doubtful; see the notes after them.", "values": {"sites": {"Mg1": {"Vzz_1e21_V_per_m2": 2.15, "asymmetry": 0.38, "isotope": "25Mg", "quadrupole_coupling_size_MHz": 10.3, "highest_NQR_line_MHz": 3.02}, "Mg2": {"Vzz_1e21_V_per_m2": 0.9, "asymmetry": 0.82, "isotope": "25Mg", "quadrupole_coupling_size_MHz": 4.33, "highest_NQR_line_MHz": 1.18}, "Ir": {"Vzz_1e21_V_per_m2": -4.78, "asymmetry": 0.24, "Vzz_axis": "along c", "isotope": "191Ir", "quadrupole_coupling_size_MHz": 94.4, "highest_NQR_line_MHz": 47.6}, "Cu": {"Vzz_1e21_V_per_m2": 5.07, "asymmetry": 0.08, "isotope": "63Cu", "quadrupole_coupling_size_MHz": 27.0, "highest_NQR_line_MHz": 13.5}}}, "structure": {"cell": {"a": 4.297, "b": 12.942, "c": 3.188}, "sites": [["Mg", "2a", 0, 0, 0], ["Mg", "4i", 0, 0.3283, 0], ["Ir", "4j", 0, 0.1605, 0.5], ["Cu", "2c", 0.5, 0, 0.5]], "relaxed_in": "r²SCAN", "starting_structure": "a calculated one from the Alexandria database"}, "ground_state": {"method": "r²SCAN", "program": "dft", "energy_above_hull_meV_per_atom": 39, "magnetic_order": "none"}, "notes_on_the_results": {"notes": ["By Löwdin's projections in the DFT code, Ir's d orbitals hold 8.68 electrons, and dxy + dx²−y² − (dxz + dyz)/2 − dz² is +0.08, with z along the axis of Vzz. These counts move charge from anions to cations, so they compare only between sites with like neighbours, and to about 0.03 electron. A positive imbalance makes Vzz more positive, but uneven p orbitals, which aren't counted, often outweigh it.", "The gradient at Ir is less sure than the known error says.", "At Mg1, Mg2 and Cu, a coarser mesh of k-points may change the gradient by up to a quarter, or by 0.04 × 10²¹ V/m² where it is small.", "Where the asymmetry is near 1, Vzz's sign and axis say little."]}, "run_times": {"this_property": ["r²SCAN single point with electric field gradients (6 atoms, 4,500 k-points): 45 s on 4 vCPUs (Intel Xeon).", "r²SCAN single point with electric field gradients on a coarser k-mesh as a check (6 atoms, 2,112 k-points): 29 s on 4 vCPUs (Intel Xeon).", "r²SCAN single point (6 atoms, 972 k-points): 17 s on 4 vCPUs (AMD EPYC).", "Together these used 6.1 vCPU-minutes."]}}